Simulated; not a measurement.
{"formula": "YMgInTe3", "space_group": "Cmcm", "property": "phonon spectrum", "method": {"name": "harmonic phonons by finite displacements in r²SCAN+rVV10", "program": "Our DFT code for the forces and phonopy 4.13 for the interpolation, with our own scripts for the force constants and sums", "known_error": "In our tests of r²SCAN, 11 of 136 crystals with a measured structure had an imaginary mode, and in 7 crystals whose lowest mode was at 20i to 73i cm⁻¹, VASP's lay within 9 cm⁻¹ of it."}, "notes": ["The force constants are from frozen waves at 6 distinct wavevectors, on a superlattice that is at least 8 Å across.", "The LO–TO splitting is from Born charges and ε∞ found by perturbation theory in our DFT code with r²SCAN.", "The optical frequencies at Γ are without the shift of the longitudinal modes.", "The zone's boundary is listed only where a wave doubles the cell.", "The dispersion's lines are in the reciprocal axes of the conventional cell, and run from Γ up to the wave that doubles the primitive cell. A point with * is interpolated, which is least sure for the lowest branches, and can make a real mode imaginary. At ζ = 0 the longitudinal modes have their shift for that direction. On a superlattice under 10 Å across, a low mode with * can be off by half or more, as one was in our test of HfVGe.", "A negative frequency is an imaginary one.", "Wavevectors q are in the reciprocal axes of the conventional cell. After ≡ comes the shortest equivalent one.", "The values leave out spin–orbit coupling.", "The remaining notes are on the crystal's structure and ground state.", "The gap in r²SCAN+rVV10 is typically 20 to 30% too narrow, by our tests."], "caution": "Some of these results are doubtful; see the notes after them.", "structure": {"cell": {"a": 4.444, "b": 14.933, "c": 11.675}, "sites": [["Y", "4a", 0, 0, 0], ["Mg", "4c", 0, 0.4628, 0.25], ["In", "4c", 0, 0.7542, 0.25], ["Te", "4c", 0, 0.0774, 0.25], ["Te", "8f", 0, 0.3616, 0.0539]], "relaxed_in": "r²SCAN+rVV10", "starting_structure": "a calculated one from the Open Quantum Materials Database"}, "values": {"has_imaginary_modes": true, "most_imaginary_frequency_cm-1": -15, "most_imaginary_at": "q = (1, 0, 0) ≡ (0, 1, 0)", "highest_frequency_cm-1": 293, "optical_frequencies_at_gamma_cm-1": [6, 21, 25, 33, 39, 39, 48, 56, 67, 67, 68, 69, 78, 88, 88, 91, 99, 103, 111, 121, 122, 126, 127, 133, 134, 152, 167, 231, 232, 250, 264, 285, 289], "highest_longitudinal_frequency_at_gamma_cm-1": 292, "frequencies_at_zone_boundary_cm-1": {"q = (1, 0, 0) ≡ (0, 1, 0)": [-15, 19, 23, 25, 29, 34, 42, 43, 48, 50, 52, 60, 63, 69, 74, 75, 84, 85, 92, 96, 108, 115, 119, 120, 126, 127, 133, 138, 153, 167, 231, 233, 253, 276, 285, 289], "q = (1/2, 1/2, 0)": [-6, -6, 37, 39, 49, 52, 53, 55, 57, 57, 60, 70, 71, 79, 82, 86, 90, 91, 92, 94, 110, 118, 119, 123, 124, 128, 130, 133, 147, 159, 242, 242, 247, 260, 281, 293], "q = (1/2, 1/2, 1/2)": [-4, -4, 39, 39, 50, 50, 54, 54, 58, 58, 63, 63, 81, 81, 84, 84, 89, 89, 92, 92, 107, 107, 120, 120, 127, 127, 136, 136, 153, 153, 242, 242, 253, 253, 287, 287], "q = (0, 0, 1/2)": [7, 7, 20, 20, 34, 34, 34, 34, 52, 52, 56, 56, 69, 69, 75, 75, 88, 88, 89, 89, 107, 107, 119, 119, 126, 126, 146, 146, 168, 168, 232, 232, 256, 256, 291, 291], "q = (1, 0, 1/2) ≡ (0, 1, 1/2)": [16, 16, 24, 24, 39, 39, 43, 43, 48, 48, 57, 57, 64, 64, 73, 73, 85, 85, 92, 92, 107, 107, 118, 118, 127, 127, 145, 145, 160, 160, 232, 232, 262, 262, 288, 288]}, "dispersion_cm-1": {"(ζ, 0, 0)": {"ζ = 0": [0, 0, 0, 6, 21, 33, 39, 39, 45, 48, 56, 67, 67, 68, 69, 78, 88, 88, 91, 99, 103, 111, 121, 122, 127, 133, 134, 152, 162, 167, 231, 245, 250, 264, 285, 289], "ζ = 1/2*": [-10, 6, 39, 43, 45, 48, 53, 55, 57, 59, 61, 70, 71, 79, 83, 84, 89, 91, 93, 94, 110, 118, 119, 122, 125, 128, 130, 133, 147, 159, 242, 242, 247, 260, 281, 293], "ζ = 1": [-15, 19, 23, 25, 29, 34, 42, 43, 48, 50, 52, 60, 63, 69, 74, 75, 84, 85, 92, 96, 108, 115, 119, 120, 126, 127, 133, 138, 153, 167, 231, 233, 253, 276, 285, 289]}, "(0, ζ, 0)": {"ζ = 0": [0, 0, 0, 6, 21, 25, 33, 39, 39, 48, 63, 67, 68, 69, 78, 78, 88, 88, 91, 99, 103, 112, 121, 122, 126, 127, 133, 137, 152, 173, 231, 232, 250, 275, 285, 289], "ζ = 1/2*": [-6, 14, 17, 25, 27, 28, 28, 40, 45, 50, 57, 63, 65, 69, 77, 78, 86, 87, 91, 98, 106, 114, 120, 121, 126, 127, 133, 138, 152, 170, 231, 232, 251, 275, 286, 289], "ζ = 1": [-15, 19, 23, 25, 29, 34, 42, 43, 48, 50, 52, 60, 63, 69, 74, 75, 84, 85, 92, 96, 108, 115, 119, 120, 126, 127, 133, 138, 153, 167, 231, 233, 253, 276, 285, 289]}, "(0, 0, ζ)": {"ζ = 0": [0, 0, 0, 21, 21, 25, 33, 39, 48, 50, 56, 67, 67, 68, 69, 78, 88, 88, 91, 99, 103, 111, 121, 122, 126, 127, 134, 148, 167, 170, 231, 232, 250, 264, 289, 292], "ζ = 1/4*": [-3, 14, 14, 21, 26, 26, 34, 42, 44, 51, 55, 65, 68, 69, 71, 77, 88, 88, 90, 94, 104, 111, 118, 121, 126, 127, 140, 148, 167, 170, 232, 232, 252, 262, 290, 292], "ζ = 1/2": [7, 7, 20, 20, 34, 34, 34, 34, 52, 52, 56, 56, 69, 69, 75, 75, 88, 88, 89, 89, 107, 107, 119, 119, 126, 126, 146, 146, 168, 168, 232, 232, 256, 256, 291, 291]}}, "density_of_states": {"bin_width_cm-1": 20, "percent_of_modes": [5, 7, 17, 10, 16, 10, 10, 7, 1, 0, 0, 2, 8, 1, 6], "percent_imaginary": 0.8}, "mean_frequency_cm-1": null, "zero_point_energy_meV_per_atom": null, "vibrational_entropy_J_per_K_mol_atoms": null, "isochoric_heat_capacity_J_per_K_mol_atoms": null}, "ground_state": {"method": "r²SCAN+rVV10", "program": "our DFT code", "energy_above_hull_meV_per_atom": 65, "magnetic_order": "none"}, "notes_on_the_results": {"notes": ["There are imaginary modes at 3 of the 6 wavevectors that were calculated. The lowest calculated mode is 15i cm⁻¹ at the zone-boundary point q = (1, 0, 0) ≡ (0, 1, 0). It has 44% of its kinetic energy on Te, 43% on In and 11% on Y, and moves the atoms mostly along c. In moves furthest. So the crystal would probably distort at 0 K, unless zero-point motion prevents it. Heat can make such a structure stable, which harmonic phonons can't show.", "The sums over the modes don't count as values, since they need every mode to be real. With every imaginary mode, which is 0.8% of all, taken as a real one of the same size, the sums over the zone give a mean frequency of 112 cm⁻¹, a zero-point energy of 20.8 meV per atom, and at 298 K an entropy of 47.6 and a heat capacity of 24.1 J/(K·mol of atoms). The lowest gap in the spectrum runs from 173 to 231 cm⁻¹."]}, "run_times": {"this_property": ["Our DFT code, r²SCAN+rVV10 single point (12 atoms, 96 k-points): 25 s on 4 vCPUs (AMD EPYC).", "Our DFT code, r²SCAN+rVV10 single point, 54 runs: from 12 s (12 atoms, 96 k-points) to 43 s (24 atoms, 48 k-points) on 16 vCPUs, summing to 26 min.", "Our DFT code, r²SCAN DFPT permittivity and Born charges with their ground state (12 atoms, 48 k-points, further k-points of its own for the field's response): 48 s on 16 vCPUs (AMD EPYC).", "phonopy, phonon spectrum and thermal properties from given force constants (12 atoms): 3 s on 4 vCPUs (AMD EPYC).", "phonopy, phonon density of states from given force constants (12 atoms): 2 s on 4 vCPUs (AMD EPYC).", "phonopy, phonon dispersion from given force constants (12 atoms): 2 s on 4 vCPUs (AMD EPYC).", "Together these used 7.3 vCPU-hours."]}}